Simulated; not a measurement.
{"formula": "PoS", "space_group": "P1", "property": "refractive index and optical absorption", "method": {"name": "r²SCAN+rVV10 by independent particles, moved to HSE06's gap, without excitons, local fields, phonons or spin–orbit coupling", "program": "dft", "known_error": "In our tests on 54 crystals with direct gaps over 1.2 eV, it missed the refractive index measured below the gap by 3% on average, while Abbe numbers were about a quarter too high, and absorption near the edge was often only half the measured."}, "notes": ["Local fields would lower the index and the absorption most for light polarised perpendicular to its layers. In our tests on four layered semiconductors, that index less the one within the layers was 0.2 to 0.6 too high, so a large birefringence may be half the real one, and a small one many times too small or of the wrong sign. If p, d or f levels of Po form a band edge, spin–orbit coupling mixes them, which can brighten a weak or forbidden transition, though not one that parity forbids.", "The onsets share the error of HSE06's gap. We have no test against measurement on compounds of Po or At, and in our tests on 56 of Tl, Pb or Bi, HSE06 without spin–orbit coupling missed the measured gap by 0.5 eV on average, and was usually too wide.", "Coordinates of k are in the reciprocal axes of the conventional cell.", "The remaining notes are on the crystal's structure and ground state.", "Rough estimates, from structures that learned potentials relaxed, put some other structures of this formula higher, and DFT didn't calculate them.", "Nearly all the compounds of Po from which the hull is built are copies of like elements' compounds, so a missing competing phase is likelier than usual.", "The ground state's two gaps alone don't show whether spin–orbit coupling has inverted the bands.", "Without spin–orbit coupling, the gap in r²SCAN+rVV10 of a compound of Pb, Bi or Po can be far wider than the real one, as it is in PbTe and Bi₂Te₃.", "With spin–orbit coupling a gap in r²SCAN+rVV10 is usually too narrow, unless the bands are inverted, so it needn't be nearer the real one than the gap without."], "caution": "Some of these results are doubtful; see the notes after them.", "structure": {"cell": {"a": 4.104, "b": 4.424, "c": 10.712, "alpha": 88.86, "beta": 89.45, "gamma": 63.56}, "sites": [["Po", "1a", 0, 0, 0], ["Po", "1a", -0.0056, 0.984, 0.5287], ["Po", "1a", 0.6769, 0.6835, 0.3382], ["S", "1a", 0.4402, 0.2094, 0.6993], ["S", "1a", 0.4628, 0.1716, 0.1673], ["S", "1a", 0.6343, 0.8254, 0.8338]], "relaxed_in": "r²SCAN+rVV10", "starting_structure": "a guess, made by putting other elements into another crystal's structure, with its cell estimated from like compounds, by learned potentials and a fit to DFT's volumes"}, "values": {"refractive_index_at_long_wavelengths": 4.15, "electronic_permittivity": 17.2, "refractive_index_at_589_nm": 5.65, "refractive_index_at_589_nm_by_polarisation": {"at 43° from b": 4.7, "at 18° from a": 5.77, "nearly perpendicular to the ab plane": 6.37}, "birefringence_at_long_wavelengths": 0.883, "birefringence_at_589_nm": 1.668, "abbe_number": null, "onset_of_direct_absorption_at_1_per_μm_eV": 1.55, "onset_above_band_gap_eV": 0.41, "onset_of_direct_absorption_at_10_per_μm_eV": 1.79, "direct_absorption_at_589_nm_per_μm": 53, "efficiency_of_an_ideal_solar_cell_0.5_μm_thick_by_direct_absorption_percent": 22.4}, "ground_state": {"method": "r²SCAN+rVV10", "program": "dft", "energy_above_hull_meV_per_atom": 7, "magnetic_order": "none"}, "notes_on_the_results": {"notes": ["Every transition is moved up by 0.41 eV, which makes the least direct gap 1.38 eV, as in HSE06. The band gap in HSE06 is 1.13 eV, and without phonons nothing is absorbed between the two.", "The transition across r²SCAN+rVV10's least direct gap, at the zone-boundary point k = (0, 0, 0.5), is weak: its Kane energy 2|p|²/m is 0.07 eV, as a mean over polarisations. The first transition at that point whose mean Kane energy is 1 eV or more lies 0.62 eV higher.", "The polarisations' onsets lie close together: their spread, from where one reaches 1 per μm to where all do, is 0.08 eV.", "Up to 8 eV, the mean ε₂, smoothed by 0.1 eV, has a peak of 34 at 2.6 eV.", "Light of 589 nm lies above the direct gap, so the index there is the real part of a complex one, which we haven't tested and which can change fast with the wavelength. The mean index doesn't rise from 656 nm to 486, where it is 6.54 and 5.08, so it has no Abbe number.", "Sunlight (AM1.5G) offers 43.3 mA/cm² above the band gap of 1.13 eV, of which a film 500 nm thick on a mirror, with no reflection at its front, absorbs 29.3 by direct transitions. With only the radiative loss of a perfect absorber with that gap, a film's efficiency would be 22.4%.", "Spin–orbit coupling, which is left out, narrows the least direct gap by 0.38 eV, and may move the onsets by as much. A solar cell's efficiency could be far from this one."]}, "run_times": {"this_property": ["HSE06 single point with band energies (6 atoms, 96 k-points, bands at 10 k-points): 71 s on 16 vCPUs (Intel Xeon).", "r²SCAN+rVV10 single point with independent-particle optics, 2 runs (6 atoms, 216 k-points): 33 s (1 k-point for the optics, 11 empty bands) and 3.2 min (32 empty bands, k·p interpolation between the k-points) on 16 vCPUs (Intel Xeon).", "Together these used 79 vCPU-minutes."]}}